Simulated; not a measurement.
{"material": "amorphous SiO₂/largely crystalline HfO₂ with an oxide layer of 75% Lu and 25% Ga", "family": "dipole layers between amorphous silica and largely crystalline hafnia", "design": {"dopant": "Ga", "codopant": "Lu", "share": 75}, "added_cations_1e14_per_cm2": {"Ga": 1.81, "Lu": 5.44}, "method": "Learned potentials made this structure. NEP89 quenched the two films, and PET-MAD relaxed them, and then, with every mass set to 25 u, melted the middle of the stack at 5000 K, held it at 3200 K for 4.5 ps, cooled it to 1400 K in 9 ps and then to 100 K, and relaxed it. r²SCAN at 500 eV (PAW, Γ point, dipole correction) then relaxed it for up to 12 steps, towards 0.12 eV/Å. Atoms tagged 0 stayed where the potentials put them, and those tagged 2 moved as one body. The undoped stacks' and crystalline oxides' values were calculated beforehand in the DFT code, with the same PAW files. A threshold shift is the vacuum step of a blank, which is the same stack with a layer of HfO₂, less this stack's.", "check_against_measurements": "This method missed its check: for six elements, differences between mean shifts were 0.32 V off, where 0.25 was allowed and predicting no change gives 0.44. That supports a large change's direction, and not its size. The other quantities are unchecked. No measured shift was compared for Ga. No measured shift was compared for Lu.", "limits": "There is no silicon channel, gate metal or fixed charge, and the layer was put at the interface by hand. The potentials have no explicit long-range electrostatics. PET-MAD's energies favour large dipoles more than r²SCAN's do, so it probably exaggerates differences between layers. The slab's free faces can set its gap. The melt's height is fixed by an assumed volume for each oxide, which the added thickness mostly repeats.", "note": "This is one small glass. Its step scatters from glass to glass by 0.6 to 1.2 V, depending on the layer, so only the mean of many is a prediction. A state's shares are as the DFT code divides it among the atoms, and another division would give other shares.", "zero_of_the_shifts": "The blank only adds HfO₂ to HfO₂, which should shift nothing, yet its vacuum step lies 0.26 ± 0.05 V from that of the stack with no layer, for an unknown cause. So the zero of these shifts is unsure by about that much, and those from the blank were mostly more negative than the measured ones. This layer's mean shift is negative from the blank and positive from the stack with no layer, so the calculation doesn't show which way it moves a threshold.", "threshold_shift_of_all_cells_V": {"mean": -0.138, "standard_error": 0.07, "cells": 128, "mean_from_the_stack_with_no_layer": 0.127}, "r2SCAN": {"vacuum_step_hafnia_less_silica_eV": -1.204, "slab_gap_eV": 4.214, "highest_filled_state_shares": {"O": 0.9, "Si": 0.01, "Hf": 0.02, "Ga": 0.0, "Lu": 0.07}, "lowest_empty_state_shares": {"O": 0.4, "Si": 0.0, "Hf": 0.58, "Ga": 0.01, "Lu": 0.01}, "threshold_shift_V": 0.657, "largest_force_left_eV_per_angstrom": 0.077, "dopants": {"Ga": {"effective_coordination_number": 4.37, "oxygen_bond_angstrom": 1.919, "share_of_its_oxygens_on_Si": 0.38, "share_of_its_oxygens_on_Hf": 0.62}, "Lu": {"effective_coordination_number": 5.73, "oxygen_bond_angstrom": 2.235, "share_of_its_oxygens_on_Si": 0.24, "share_of_its_oxygens_on_Hf": 0.79}}, "Si_O_Si_bridges": 43, "oxygens_on_one_Si": 10, "O_O_bonds": 0}, "structure_from_the_learned_potentials": {"cell_angstrom": [10.5, 10.5, 29.0], "elements": "O O Si Si O O O O O Si O O O Si Si Si O O Si O Si O O Si O Si O Si O O O O O O O Si Si O Si O Si Si Si O O O Si Si O Si O O O O Si O O Si O O O O O O Si O O O O O Si O Hf O O O O Hf Hf Hf O O O O O Hf O Hf O Hf O O O O Hf Hf O O Hf O O O Hf Hf Hf O O O O Hf O O Hf O O Hf Hf O O O O O O O O Hf O Hf O O O O Hf O O O Hf Hf O Hf O O Hf O Ga O O O O O O O Ga Lu O O O O O Lu Lu Lu Lu Lu", "tags": "01011100010100111110101100111011011000000010000101000001101110110101001122121222111121212111222212121112122211222112112212211112111212212221121211111111111111111111", "positions_angstrom": [[4.548, 9.423, 6.398], [9.846, 3.416, 9.498], [1.286, 8.733, 9.008], [0.923, 4.378, 12.799], [3.637, 9.256, 17.808], [1.84, 2.483, 10.546], [8.358, 1.677, 8.569], [8.595, 7.397, 7.862], [8.01, 4.345, 7.674], [4.778, 7.153, 10.215], [7.079, 8.586, 5.909], [10.499, 3.386, 11.937], [4.397, 6.359, 8.786], [4.321, 5.8, 7.289], [4.85, 10.371, 10.445], [5.314, 10.487, 13.589], [9.197, 8.952, 10.164], [1.995, 8.126, 13.322], [0.703, 8.992, 13.964], [0.946, 1.65, 8.551], [9.345, 7.492, 9.351], [2.76, 8.645, 8.32], [3.347, 0.349, 9.993], [2.978, 4.459, 14.651], [8.089, 6.135, 5.683], [7.242, 4.876, 6.329], [5.99, 0.923, 9.862], [2.514, 1.594, 9.374], [4.844, 0.067, 12.059], [6.336, 0.711, 5.427], [5.05, 8.786, 10.049], [3.622, 7.061, 11.394], [6.229, 2.314, 7.466], [7.753, 7.486, 12.473], [2.208, 3.612, 13.483], [0.662, 1.818, 6.94], [0.393, 9.435, 6.333], [3.767, 2.085, 8.401], [6.037, 2.273, 5.868], [2.039, 2.406, 6.364], [8.977, 3.139, 8.138], [6.831, 1.205, 8.467], [0.161, 2.494, 10.59], [0.237, 0.528, 6.034], [6.647, 10.227, 7.846], [4.456, 2.57, 5.728], [3.451, 2.866, 6.983], [10.238, 9.861, 11.067], [1.895, 8.942, 5.891], [2.652, 6.771, 12.676], [9.952, 2.892, 6.855], [6.951, 3.549, 5.357], [3.434, 4.455, 7.265], [9.718, 8.455, 5.74], [8.378, 7.651, 6.275], [4.309, 3.86, 15.381], [1.504, 5.741, 12.124], [3.227, 8.516, 6.746], [10.065, 0.986, 10.904], [3.431, 5.898, 13.896], [8.877, 8.849, 17.949], [3.613, 6.975, 6.419], [7.655, 4.87, 12.368], [6.088, 6.379, 10.744], [6.135, 9.835, 6.348], [8.676, 6.349, 10.275], [0.512, 7.299, 9.184], [10.237, 9.399, 12.633], [0.296, 9.447, 7.946], [5.799, 5.492, 6.723], [7.549, 6.258, 11.491], [1.212, 9.508, 10.418], [1.47, 0.262, 22.113], [5.304, 9.016, 21.634], [6.504, 7.154, 20.025], [0.101, 0.266, 23.586], [9.208, 7.214, 19.864], [9.307, 2.012, 23.214], [1.469, 7.262, 22.112], [9.307, 9.01, 23.216], [9.598, 3.711, 16.182], [6.366, 3.768, 20.054], [3.825, 0.594, 19.65], [1.228, 5.789, 17.906], [5.35, 7.265, 23.592], [4.991, 8.846, 16.249], [8.161, 0.262, 23.642], [7.767, 7.213, 18.438], [2.581, 2.012, 21.83], [10.394, 5.509, 19.486], [3.932, 7.07, 19.482], [6.151, 2.617, 17.679], [0.102, 7.265, 23.587], [8.161, 3.762, 23.64], [4.054, 9.011, 23.217], [6.718, 7.262, 22.118], [0.912, 1.802, 17.77], [0.054, 5.518, 21.629], [8.021, 3.788, 17.469], [7.829, 2.012, 21.83], [5.884, 0.262, 16.643], [8.731, 2.128, 14.17], [8.393, 4.214, 14.109], [1.469, 3.762, 22.113], [2.509, 7.416, 18.158], [8.161, 7.261, 23.643], [5.35, 0.264, 23.591], [7.83, 5.513, 21.829], [1.173, 0.303, 19.957], [2.391, 0.333, 18.289], [7.832, 9.011, 21.83], [5.35, 3.764, 23.592], [4.053, 5.512, 23.218], [1.248, 7.298, 19.969], [6.437, 5.568, 17.845], [4.054, 2.011, 23.219], [5.169, 2.168, 19.411], [3.502, 1.833, 17.266], [0.055, 9.016, 21.63], [5.303, 5.517, 21.635], [1.149, 3.736, 19.825], [0.101, 3.763, 23.585], [2.909, 3.763, 23.64], [6.44, 0.418, 19.678], [9.145, 3.795, 19.339], [7.664, 0.029, 17.903], [3.943, 6.974, 16.673], [6.719, 0.261, 22.119], [9.143, 0.218, 19.596], [8.728, 1.834, 17.736], [8.34, 6.023, 15.055], [2.909, 0.262, 23.641], [5.226, 5.459, 19.559], [0.054, 2.017, 21.628], [2.583, 9.012, 21.826], [1.196, 9.054, 18.014], [9.306, 5.512, 23.215], [6.718, 3.762, 22.118], [5.303, 2.017, 21.634], [10.15, 1.995, 19.45], [1.897, 4.636, 15.838], [2.908, 7.262, 23.64], [10.3, 9.002, 19.517], [2.582, 5.512, 21.828], [5.073, 2.038, 16.187], [4.336, 9.646, 14.538], [0.856, 10.364, 14.816], [6.878, 9.957, 13.664], [10.368, 4.84, 13.931], [6.364, 8.697, 17.934], [8.471, 0.008, 15.896], [6.991, 3.894, 15.6], [7.46, 0.924, 14.633], [5.665, 5.646, 15.807], [9.07, 5.765, 17.749], [10.351, 7.877, 14.831], [5.601, 1.497, 14.348], [3.964, 3.948, 19.05], [6.31, 7.636, 15.416], [2.238, 3.674, 17.803], [10.407, 5.814, 15.893], [10.124, 1.426, 15.793], [8.156, 8.092, 14.335], [5.013, 9.149, 19.547]]}, "structure_after_r2SCAN": {"cell_angstrom": [10.5, 10.5, 29.0], "elements": "O O Si Si O O O O O Si O O O Si Si Si O O Si O Si O O Si O Si O Si O O O O O O O Si Si O Si O Si Si Si O O O Si Si O Si O O O O Si O O Si O O O O O O Si O O O O O Si O Hf O O O O Hf Hf Hf O O O O O Hf O Hf O Hf O O O O Hf Hf O O Hf O O O Hf Hf Hf O O O O Hf O O Hf O O Hf Hf O O O O O O O O Hf O Hf O O O O Hf O O O Hf Hf O Hf O O Hf O Ga O O O O O O O Ga Lu O O O O O Lu Lu Lu Lu Lu", "tags": "01011100010100111110101100111011011000000010000101000001101110110101001122121222111121212111222212121112122211222112112212211112111212212221121211111111111111111111", "positions_angstrom": [[4.548, 9.423, 6.398], [9.86, 3.44, 9.471], [1.286, 8.733, 9.008], [0.985, 4.566, 12.617], [3.708, 9.529, 17.536], [1.856, 2.474, 10.536], [8.358, 1.677, 8.569], [8.595, 7.397, 7.862], [8.01, 4.345, 7.674], [4.811, 7.247, 10.121], [7.079, 8.586, 5.909], [10.545, 3.506, 11.861], [4.397, 6.359, 8.786], [4.321, 5.8, 7.289], [4.833, 10.403, 10.339], [5.336, 10.702, 13.411], [9.182, 8.994, 10.105], [2.007, 8.303, 13.158], [0.754, 9.167, 13.846], [0.946, 1.65, 8.551], [9.357, 7.52, 9.327], [2.76, 8.645, 8.32], [3.311, 0.3, 9.887], [3.072, 4.675, 14.428], [8.089, 6.135, 5.683], [7.242, 4.876, 6.329], [5.972, 0.984, 9.834], [2.504, 1.589, 9.35], [4.771, 0.146, 11.928], [6.336, 0.711, 5.427], [5.129, 8.855, 9.9], [3.636, 7.281, 11.254], [6.229, 2.314, 7.466], [7.736, 7.614, 12.33], [2.282, 3.81, 13.286], [0.662, 1.818, 6.94], [0.393, 9.435, 6.333], [3.767, 2.085, 8.401], [6.037, 2.273, 5.868], [2.039, 2.406, 6.364], [8.977, 3.139, 8.138], [6.831, 1.205, 8.467], [0.18, 2.533, 10.566], [0.237, 0.528, 6.034], [6.647, 10.227, 7.846], [4.456, 2.57, 5.728], [3.451, 2.866, 6.983], [10.204, 9.915, 11.008], [1.895, 8.942, 5.891], [2.665, 6.96, 12.5], [9.952, 2.892, 6.855], [6.951, 3.549, 5.357], [3.434, 4.455, 7.265], [9.718, 8.455, 5.74], [8.378, 7.651, 6.275], [4.421, 4.103, 15.124], [1.559, 5.909, 11.902], [3.227, 8.516, 6.746], [10.052, 1.043, 10.89], [3.486, 6.113, 13.685], [8.963, 9.106, 17.662], [3.613, 6.975, 6.419], [7.621, 4.968, 12.258], [6.09, 6.451, 10.664], [6.135, 9.835, 6.348], [8.703, 6.366, 10.236], [0.512, 7.299, 9.184], [10.157, 9.466, 12.585], [0.296, 9.447, 7.946], [5.799, 5.492, 6.723], [7.541, 6.35, 11.399], [1.184, 9.533, 10.406], [1.548, 0.566, 21.804], [5.383, 9.32, 21.324], [6.587, 7.434, 19.721], [0.18, 0.57, 23.276], [9.286, 7.489, 19.576], [9.385, 2.316, 22.904], [1.547, 7.566, 21.802], [9.385, 9.314, 22.906], [9.662, 3.941, 15.917], [6.453, 4.072, 19.748], [3.896, 0.887, 19.351], [1.305, 6.065, 17.63], [5.428, 7.569, 23.282], [5.076, 9.086, 16.025], [8.24, 0.566, 23.332], [7.853, 7.476, 18.15], [2.66, 2.316, 21.52], [10.468, 5.778, 19.202], [4.007, 7.366, 19.196], [6.226, 2.889, 17.422], [0.18, 7.569, 23.277], [8.24, 4.066, 23.331], [4.132, 9.314, 22.907], [6.796, 7.566, 21.808], [0.983, 2.086, 17.478], [0.133, 5.822, 21.319], [8.085, 4.033, 17.232], [7.908, 2.316, 21.52], [5.979, 0.54, 16.378], [8.806, 2.318, 13.923], [8.501, 4.383, 13.936], [1.548, 4.066, 21.803], [2.591, 7.694, 17.866], [8.239, 7.565, 23.333], [5.428, 0.568, 23.281], [7.909, 5.817, 21.519], [1.245, 0.605, 19.653], [2.472, 0.62, 17.991], [7.91, 9.315, 21.52], [5.428, 4.068, 23.283], [4.132, 5.815, 22.909], [1.327, 7.598, 19.664], [6.52, 5.83, 17.553], [4.133, 2.315, 22.909], [5.249, 2.455, 19.138], [3.577, 2.11, 16.965], [0.133, 9.32, 21.32], [5.382, 5.821, 21.325], [1.234, 4.031, 19.536], [0.18, 4.067, 23.275], [2.987, 4.067, 23.331], [6.519, 0.712, 19.395], [9.232, 4.047, 19.073], [7.746, 0.284, 17.63], [4.046, 7.216, 16.42], [6.797, 0.565, 21.809], [9.216, 0.48, 19.31], [8.8, 2.083, 17.454], [8.36, 6.239, 14.856], [2.988, 0.566, 23.331], [5.294, 5.752, 19.251], [0.133, 2.321, 21.318], [2.661, 9.316, 21.516], [1.277, 9.344, 17.716], [9.384, 5.816, 22.905], [6.796, 4.066, 21.808], [5.381, 2.321, 21.325], [10.223, 2.25, 19.168], [1.987, 4.868, 15.602], [2.987, 7.566, 23.33], [10.384, 9.27, 19.212], [2.66, 5.816, 21.518], [5.169, 2.311, 15.917], [4.345, 9.916, 14.388], [0.946, 10.577, 14.609], [6.899, 10.162, 13.43], [10.444, 5.118, 13.716], [6.452, 8.975, 17.67], [8.55, 0.219, 15.623], [7.068, 4.072, 15.357], [7.514, 1.132, 14.372], [5.826, 5.901, 15.485], [9.147, 6.001, 17.501], [10.445, 8.079, 14.766], [5.661, 1.731, 14.079], [4.043, 4.231, 18.771], [6.404, 7.919, 15.17], [2.315, 3.939, 17.551], [10.482, 6.045, 15.687], [10.191, 1.657, 15.548], [8.25, 8.331, 14.127], [5.083, 9.443, 19.259]]}, "run_times": ["melt and quench of 2 cells with the learned potential PET-MAD, 64 runs (164 atoms): 2,304 to 6,166 s each on 4 vCPUs (AMD EPYC, Intel Xeon).", "r²SCAN relaxation, 128 runs (164 atoms): 111 to 1,505 s each on 16 vCPUs (AMD EPYC, Intel Xeon).", "HSE06 single point, 4 runs (164 atoms): 470 to 1,416 s each on 16 vCPUs (AMD EPYC, Intel Xeon)."]}